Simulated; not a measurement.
{"formula": "Cs2Au2Se3", "space_group": "C2/c", "property": "band gap under pressure", "method": {"name": "r²SCAN+rVV10, from cells of slightly less and more volume with the shape and atoms relaxed, at 0 K", "program": "dft", "known_error": "In our tests of r²SCAN on nine mostly stiff crystals without moments, the gap's dE/d ln V was on average 1.0 eV from the measured one and its dE/dP 7 meV per GPa, though a soft crystal's error per GPa can be many times that."}, "notes": ["The slopes leave out spin–orbit coupling, which can change them.", "The remaining notes are on the crystal's structure and ground state.", "The gap in r²SCAN+rVV10 is typically 20 to 30% too narrow, by our tests."], "structure": {"cell": {"a": 9.66, "b": 13.333, "c": 7.178, "beta": 89.56}, "sites": [["Cs", "8f", 0.2282, 0.3929, 0.1353], ["Au", "8f", 0.0664, 0.2021, 0.4566], ["Se", "4e", 0, 0.0675, 0.25], ["Se", "8f", 0.1107, 0.3413, 0.6654]], "relaxed_in": "r²SCAN+rVV10", "starting_structure": "a measured one from the Crystallography Open Database"}, "values": {"gap_slope_with_pressure_meV_per_GPa": -91.5, "gap_slope_with_log_volume_eV": 1.47, "least_direct_gap_slope_with_log_volume_eV": 1.21, "hydrostatic_bulk_modulus_GPa": 16.1}, "ground_state": {"method": "r²SCAN+rVV10", "program": "dft", "energy_above_hull_meV_per_atom": 10, "band_gap_eV": 1.6, "band_gap_with_spin_orbit_eV": 1.57, "magnetic_order": "none"}, "notes_on_the_results": {"notes": ["With 2% less and more volume (steps of 0.02 in ln V), and the shape and atoms relaxed, the pressure changes by +0.34 and −0.31 GPa, which is a bulk modulus of 16.1 GPa. Each 1% of volume changes a by 0.28%, b by 0.46% and c by 0.25%, and the angles too.", "The r²SCAN+rVV10 gap changes by −31 meV when squeezed and by +28 meV when stretched, so dE/d ln V is 1.47 eV and dE/dP is −91.5 meV per GPa.", "The least direct gap changes by −25 meV when squeezed and by +24 meV when stretched, so its dE/d ln V is 1.21 eV and its dE/dP is −74.9 meV per GPa."]}, "run_times": {"this_property": ["r²SCAN+rVV10 relaxation in a fixed cell, 9 runs (14 atoms, 90 k-points): from 19 s (3 steps) to 44 s (5 steps) on 16 vCPUs (AMD EPYC), summing to 4.4 min.", "r²SCAN+rVV10 single point with band energies, 3 runs (14 atoms, 24 k-points, bands at 40 k-points): 13 to 14 s each on 16 vCPUs (AMD EPYC), summing to 41 s.", "Together these used 82 vCPU-minutes."]}}